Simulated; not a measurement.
{"formula": "Hf4In3", "space_group": "P6/mmm", "property": "electric field gradients and quadrupole couplings", "method": {"name": "r²SCAN", "program": "dft", "known_error": "In our tests on 74 crystals, 83 quadrupole couplings of various elements lay typically 10% from the measured ones, and within 25% four times in five, though small ones can be far off."}, "notes": ["The gradients are for atoms at rest. Vzz is the tensor's principal value of largest size. A coupling is the size of eQVzz/h, for the isotope's tabulated quadrupole moment Q (Stone, IAEA, INDC(NDS)-0833, 2021). A site's number counts its element's sites in the structure's order.", "Spin–orbit coupling is left out, which can move the gradients at and beside Hf and In. In our tests it moved some heavy elements' by next to nothing, and Bi's in Bi₂Se₃ by over half."], "caution": "Some of these results are doubtful; see the notes after them.", "values": {"sites": {"Hf1": {"Vzz_1e21_V_per_m2": 19.0, "asymmetry": 0.0, "isotope": "177Hf", "quadrupole_coupling_size_MHz": 1551, "highest_NQR_line_MHz": 332}, "Hf2": {"Vzz_1e21_V_per_m2": 12.8, "asymmetry": 0.0, "isotope": "177Hf", "quadrupole_coupling_size_MHz": 1046, "highest_NQR_line_MHz": 224}, "In": {"Vzz_1e21_V_per_m2": 9.83, "asymmetry": 0.98, "isotope": "115In", "quadrupole_coupling_size_MHz": 184, "highest_NQR_line_MHz": 28.1}}}, "structure": {"cell": {"a": 5.62, "c": 5.507}, "sites": [["Hf", "2c", "1/3", "2/3", 0], ["Hf", "2e", 0, 0, 0.2364], ["In", "3g", 0.5, 0, 0.5]], "relaxed_in": "r²SCAN", "starting_structure": "a calculated one from the Alexandria database"}, "ground_state": {"method": "r²SCAN", "program": "dft", "energy_above_hull_meV_per_atom": 22, "magnetic_order": "none"}, "notes_on_the_results": {"notes": ["By Löwdin's projections, In's p orbital along the axis of Vzz holds 0.68 electrons, and the two across it 0.91 each on average. These counts move charge from anions to cations, so they compare only between sites with like neighbours, and to about 0.03 electron. In our tests such counts followed large changes of a gradient, but not always those of about 10%.", "At Hf1 and Hf2, a coarser mesh of k-points may change the gradient by up to a quarter, or by 0.04 × 10²¹ V/m² where it is small.", "Where the asymmetry is near 1, Vzz's sign and axis say little."]}, "run_times": {"this_property": ["r²SCAN single point with electric field gradients (7 atoms, 15×15×15 k-mesh): 16 s on 16 vCPUs (AMD EPYC).", "r²SCAN single point with electric field gradients (7 atoms, 12×12×12 k-mesh): 33 s on 4 vCPUs (AMD EPYC).", "r²SCAN single point (7 atoms, 9×9×9 k-mesh): 20 s on 4 vCPUs (AMD EPYC).", "Together these used 7.8 vCPU-minutes."]}}